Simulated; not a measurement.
{"formula": "NbRh", "space_group": "P4/mmm", "property": "lattice thermal conductivity", "of": {"temperature_K": 300}, "method": {"name": "harmonic phonons by finite displacements in r²SCAN", "program": "Our DFT code for the forces and phonopy 4.13 for the interpolation, with our own scripts for the force constants and sums", "known_error": "In our tests of r²SCAN, 11 of 136 crystals with a measured structure had an imaginary mode, and in 7 crystals whose lowest mode was at 20i to 73i cm⁻¹, VASP's lay within 9 cm⁻¹ of it."}, "notes": ["The electrons are smeared by 0.15 eV, which weakens any anomaly that comes from the Fermi surface.", "In a metal an imaginary mode can depend on the functional: in our test on a compound without moments, one of about 70i cm⁻¹ in r²SCAN was a real 75 in PBEsol.", "The k-points can move a metal's low modes far: in our tests a denser mesh raised one by half in one metal, and made a large imaginary one real in another.", "Wavevectors q are in the reciprocal axes of the conventional cell."], "structure": {"cell": {"a": 2.849, "c": 3.851}, "sites": [["Nb", "1a", 0, 0, 0], ["Rh", "1d", 0.5, 0.5, 0.5]], "relaxed_in": "r²SCAN", "starting_structure": "a measured one from the Crystallography Open Database"}, "values": {"conductivity_W_per_m_K": null}, "ground_state": {"method": "r²SCAN", "program": "our DFT code", "energy_above_hull_meV_per_atom": 0, "magnetic_order": "none"}, "notes_on_the_results": {"notes": ["No conductivity was calculated, since the Boltzmann equation needs every phonon to be real.", "There are imaginary modes at 1 of the 15 wavevectors that were calculated. The lowest calculated mode is 45i cm⁻¹ at q = (1/4, 0, 1/2). It has 67% of its kinetic energy on Nb and 33% on Rh. Nb moves furthest. So the crystal, as calculated, would distort at 0 K, unless zero-point motion prevents it. Heat can make such a structure stable, which harmonic phonons can't show. The interpolation between the waves goes down to 66i cm⁻¹, which may be its own error."]}, "run_times": {"this_property": ["Our DFT code, r²SCAN single point (2 atoms, 6,912 k-points): 8 s on 4 vCPUs (AMD EPYC).", "Our DFT code, r²SCAN single point, 31 runs: from 11 s (4 atoms, 3,456 k-points) to 4.4 min (16 atoms, 864 k-points) on 16 vCPUs, summing to 47 min.", "phonopy, phonon spectrum and thermal properties from given force constants, 2 runs (2 atoms): 2 s each on 4 vCPUs (Intel Xeon).", "phonopy, phonon density of states from given force constants (2 atoms): 1 s on 4 vCPUs (Intel Xeon).", "Together these used 13 vCPU-hours."]}}